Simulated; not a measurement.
{"formula": "Pd2AuF8", "space_group": "C2/m", "property": "electric field gradients and quadrupole couplings", "method": {"name": "r²SCAN", "program": "dft", "known_error": "These runs use the DFT code's usual PAW data, as the ground state did."}, "notes": ["The gradients are for atoms at rest. Vzz is the tensor's principal value of largest size. A coupling is the size of eQVzz/h, for the isotope's tabulated quadrupole moment Q (Stone, IAEA, INDC(NDS)-0833, 2021). A site's number counts its element's sites in the structure's order.", "Spin–orbit coupling is left out, which can move the gradients at and beside Au. In our tests it moved some heavy elements' by next to nothing, and Bi's in Bi₂Se₃ by over half.", "The remaining notes are on the crystal's structure and ground state.", "r²SCAN can choose the wrong magnetic order, or give one to a crystal that really has none."], "caution": "The crystal's structure or ground state is in some doubt; see the notes after the results.", "values": {"sites": {"Pd": {"Vzz_1e21_V_per_m2": null}, "Au": {"Vzz_1e21_V_per_m2": -24.4, "asymmetry": 0.04, "Vzz_axis": "at 84° to its shortest bond (to F)", "isotope": "197Au", "quadrupole_coupling_size_MHz": 323, "highest_NQR_line_MHz": 162}, "F1": {"Vzz_1e21_V_per_m2": 27.1, "asymmetry": 0.03}, "F2": {"Vzz_1e21_V_per_m2": -14.8, "asymmetry": 0.24}, "F3": {"Vzz_1e21_V_per_m2": 20.8, "asymmetry": 0.45}}}, "structure": {"cell": {"a": 10.446, "b": 6.773, "c": 4.449, "beta": 91.24}, "sites": [["Pd", "4i", 0.3914, 0, 0.7518], ["Au", "2a", 0, 0, 0], ["F", "4i", 0.2101, 0, 0.7598], ["F", "4i", 0.4136, 0, 0.2528], ["F", "8j", 0.1055, 0.2085, 0.252]], "relaxed_in": "r²SCAN", "starting_structure": "a calculated one from the Alexandria database"}, "ground_state": {"method": "r²SCAN", "program": "dft", "energy_above_hull_meV_per_atom": 98, "magnetic_order": "antiferromagnetic"}, "notes_on_the_results": {"notes": ["In 10²¹ V/m², Vzz comes out as −4.44 (asymmetry 0.71) at Pd. That isn't given as a value, since it's what is left of large parts that cancel, on which our codes have disagreed.", "By Löwdin's projections in the DFT code, Au's d orbitals hold 9.12 electrons, and dxy + dx²−y² − (dxz + dyz)/2 − dz² is −0.54, with z along the axis of Vzz. These counts move charge from anions to cations, so they compare only between sites with like neighbours, and to about 0.03 electron. A positive imbalance makes Vzz more positive, but uneven p orbitals, which aren't counted, often outweigh it.", "The gradient at Au is less sure than the known error says. Those of linear gold(I) were 11 to 38% too small, and those of square-planar gold(III) up to 1.9 mm/s off, most of all where the measured one is near zero.", "The gradients are those of the magnetic state, whose order, uneven filling of the orbitals or slight distortion can give a site a gradient or an asymmetry that the structure's symmetry forbids. Where it makes a site's atoms differ, the largest is given. Vzz runs from +20.1 to +20.8 at F3. An NQR line leaves out the hyperfine field of that order, which would split it.", "The remaining notes are on the crystal's structure and ground state.", "In its magnetic order, a distortion strains the crystal by up to 0.4% and shifts atoms by up to 0.02 Å, which is averaged out in the structure that is given.", "Without a U, the gap in r²SCAN of a compound with moments on an open d shell can be several times too narrow."]}, "run_times": {"this_property": ["r²SCAN single point with electric field gradients (22 atoms, 120 k-points, spin-polarised): 22 s on 16 vCPUs (Intel Xeon).", "r²SCAN single point (22 atoms, 120 k-points, spin-polarised): 37 s on 16 vCPUs (AMD EPYC).", "Together these used 16 vCPU-minutes."]}}